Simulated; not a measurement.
{"formula": "BaBiBS4", "space_group": "C2/m", "property": "point defect", "of": {"defect": "S vacancy", "site": ["S", "4i", 0.3397, 0, 0.9546]}, "method": {"name": "DD-RSH-CAM supercell at one k-point, with the atoms held where r²SCAN left them after a search in PBEsol, and corrected for its size", "program": "VASP 6.6.1, with our DFT code for the band gap and the permittivities, and pydefect 0.10.1 for the correction", "known_error": "Seven anion vacancies' levels were 0.2 eV from measured ones on average."}, "notes": ["The remaining notes are on the crystal's structure and ground state.", "Without spin–orbit coupling, the gap in r²SCAN of a compound of Pb, Bi or Po can be far wider than the real one, as it is in PbTe and Bi₂Te₃.", "With spin–orbit coupling a gap in r²SCAN is usually too narrow, so it needn't be nearer the real one than the gap without."], "values": {"host_band_gap_eV": 3.26, "stable_charges": [2, 0, -2], "further_charges_may_be_stable": true, "transition_levels": [{"charges": "+2/0", "above_valence_band_eV": 2.06, "below_conduction_band_eV": 1.21}, {"charges": "0/-2", "above_valence_band_eV": 2.12, "below_conduction_band_eV": 1.14}]}, "structure": {"cell": {"a": 15.173, "b": 6.269, "c": 7.676, "beta": 101.29}, "sites": [["Ba", "4i", 0.1805, 0, 0.1905], ["Bi", "4i", 0.4515, 0, 0.2419], ["B", "4i", 0.1041, 0, 0.656], ["S", "4i", 0.0348, 0, 0.82], ["S", "4i", 0.3397, 0, 0.9546], ["S", "8j", 0.1395, 0.2477, 0.5708]], "relaxed_in": "r²SCAN", "starting_structure": "a measured one from the Crystallography Open Database"}, "ground_state": {"method": "r²SCAN", "program": "our DFT code", "energy_above_hull_meV_per_atom": 0, "magnetic_order": "none"}, "notes_on_the_results": {"notes": ["Charges from +2 to −2 were calculated, in a supercell of 56 atoms whose images lie 9.9 Å apart. There, at one mean-value k-point, away from Γ, VASP relaxed eleven defect structures with PBEsol, and then, with r²SCAN, the best at each charge that the defect held. A relaxation stops, often at its first step in the second functional, once it is predicted to gain under 4 meV more in the first or 8 meV in the second, and that gain is counted. One that runs out of steps may have up to 50 meV left. The size correction (after Kumagai and Oba) uses a static permittivity taken as 8 to over 200 by axis. In our DFT code's perturbation theory with r²SCAN a polar vibration is too near zero in frequency to fix the permittivity, and that vibration is taken as real and very soft. Of three sites it is on the one that is lowest at a charge of +2, by 0.21 and 0.48 eV in PBEsol. Its other charges were started only there, and on another site its levels may differ.", "VASP then ran DD-RSH-CAM on five of the defect's structures and on the perfect cell, with the atoms held. Those are the states that were stable in r²SCAN or might become so, and the hybrid hasn't tested any other charge. The valence-band top is the perfect cell's highest level, moved by r²SCAN's step from its k-point to the true top, and the gap of 3.3 eV is DD-RSH-CAM's by our DFT code. These values leave out spin–orbit coupling, which narrows the ground state's gap by 0.31 eV. DD-RSH-CAM's share of exact exchange falls from 100% at short range to 17% at long range, which is the inverse of the crystal's electronic permittivity, and is half way between at 0.4 Å.", "As the Fermi level rises through the gap, the defect's charge goes from +2 to 0, then −2. (+2/0) lies 2.06 eV above the valence-band top and 1.21 eV below the conduction-band bottom. It takes more than one electron at once, but there the charge +1 lies 0.08 eV higher, so near that a negative U isn't shown. (0/−2) lies 2.12 eV above the valence-band top and 1.14 eV below the conduction-band bottom. It takes more than one electron at once (negative U), and there the charge −1 lies 0.27 eV higher.", "Counting from the valence-band top, the study from r²SCAN's energies, in HSE06's gap of 2.8 eV, has (+2/0) at 1.74 eV; (0/−2) at 1.77 eV. That puts (+2/0) 1.04 eV and (0/−2) 1.02 eV below HSE06's conduction-band bottom.", "At a charge of +2, its nearest Bi (at first 2.51 Å away) moves about 0.8 Å outwards. At a charge of 0, its nearest Bi (at first 2.51 Å away) moves about 0.15 Å inwards. At a charge of −2, its nearest Bi (at first 2.51 Å away) moves about 0.75 Å inwards."]}, "run_times": {"this_property": ["Our DFT code, r²SCAN DFPT permittivity and Born charges with their ground state (14 atoms, 48 k-points, further k-points of its own for the field's response): 34 s on 16 vCPUs (AMD EPYC).", "Our DFT code, RPA@r²SCAN dielectric matrix at one q-point with its ground state (14 atoms, 3 k-points, 1,493 empty bands, 150 eV screening cutoff): 40 s on 16 vCPUs (AMD EPYC).", "Our DFT code, DD-RSH-CAM single point (14 atoms, 30 k-points): 1.8 min on 16 vCPUs (AMD EPYC).", "Our DFT code, DD-RSH-CAM's screened stand-in single point with band energies (14 atoms, 30 k-points, bands at 5 k-points): 3.0 min on 16 vCPUs (AMD EPYC).", "Our DFT code, r²SCAN single point (14 atoms, 30 k-points): 9 s on 4 vCPUs (AMD EPYC).", "Our DFT code, HSE06 single point with band energies (14 atoms, 30 k-points, bands at 5 k-points): 3.0 min on 16 vCPUs (AMD EPYC).", "Our DFT code, r²SCAN single point with band energies (14 atoms, 64 k-points, bands at 4 k-points): 15 s on 4 vCPUs (AMD EPYC).", "Our DFT code, r²SCAN DFPT Γ-point phonons, permittivity and Born charges with their ground state (14 atoms, 48 k-points, further k-points of its own for the field's response): 59 s on 16 vCPUs (AMD EPYC).", "Our DFT code, r²SCAN DFPT Γ-point phonons with their ground state (14 atoms, 192 k-points): 82 s on 16 vCPUs (AMD EPYC).", "pydefect, finite-size charge corrections, 18 runs: 3 to 6 s each on 4 vCPUs, summing to 78 s.", "Its runs, timed or not, include those on the perfect crystal, and the semilocal search for the defect's structures."]}}